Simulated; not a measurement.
{"formula": "Ge3F8", "space_group": "P2_1/c", "property": "surface energy and band edges", "of": {"face": "(1 0 -2)", "termination": "GeF, with F at 0.15 Å beneath it as cut"}, "method": {"name": "r²SCAN+rVV10 on a slab, with HSE06 for the band edges that are marked so", "program": "dft", "known_error": "In our tests on ten faces, ionisation energies were on average 0.4 eV off in HSE06 and 0.8 in r²SCAN, and up to 1.1 and 1.7 too low (MgO), and seven faces' affinities 0.3 and 0.4 eV off on average, and up to 0.9 and 1.2; the surface energy is untested."}, "notes": ["Layers, chains or molecules can stay where the learned potential left them, with forces under the limit, so the outer atoms' moves are unsure.", "The cut breaks no bond between nearest neighbours.", "The slab is bare and stoichiometric. A learned potential (PET-OMat) chose its cut and starting positions, from which r²SCAN+rVV10 relaxed it, with its middle held. A reconstruction may have been missed.", "The remaining notes are on the crystal's structure and ground state.", "The gap of a halide in r²SCAN+rVV10 is typically 25 to 35% too narrow, by our tests."], "values": {"surface_energy_J_per_m2": 0.19, "cleavage_energy_meV_per_A2": 23.9, "ionisation_energy_eV": 7.65, "electron_affinity_eV": 2.63, "ionisation_energy_hse06_eV": 8.08, "electron_affinity_hse06_eV": 2.21, "gap_at_face_eV": 5.02, "tensile_surface_stress_averaged_over_directions_N_per_m": 0.3, "outer_atoms_move_out_from_slab_middle_A": {"F": -0.02, "Ge": -0.05}}, "structure": {"cell": {"a": 4.86, "b": 5.038, "c": 12.606, "beta": 111.89}, "sites": [["Ge", "2a", 0, 0, 0], ["Ge", "4e", 0.3748, 0.0926, 0.3317], ["F", "4e", 0.0159, 0.5602, 0.3623], ["F", "4e", 0.219, 0.6952, 0.0584], ["F", "4e", 0.3317, 0.1867, 0.0375], ["F", "4e", 0.4127, 0.0799, 0.752]], "relaxed_in": "r²SCAN+rVV10", "starting_structure": "a calculated one from the Materials Project", "slab": {"atoms": 110, "thickness_A": 22.3, "surface_cell": {"a": 5.04, "b": 12.73, "gamma": 90.0}}}, "ground_state": {"method": "r²SCAN+rVV10", "program": "dft", "energy_above_hull_meV_per_atom": 0, "magnetic_order": "none"}, "run_times": {"this_property": ["The learned potential PET-OMat, first guess at the structure, which DFT may not use (22 atoms): 12 s on 4 vCPUs (AMD EPYC).", "The learned potential PET-OMat, screening and relaxations of candidate slabs, 4 runs: from 2.2 min (at most 128 atoms, 1 face) to 11 min (at most 128 atoms, 15 faces) on 16 vCPUs (AMD EPYC), summing to 24 min.", "r²SCAN+rVV10 relaxation in a fixed cell, 7 runs (8 k-points, cell with vacuum): from 52 s (66 atoms, 9 steps) to 2.1 min (66 atoms, 21 steps) on 16 vCPUs (AMD EPYC), summing to 11 min.", "r²SCAN+rVV10 single point, 11 runs: from 5 s (22 atoms, 60 k-points) to 56 s (110 atoms, 8 k-points, cell with vacuum) on 16 vCPUs (AMD EPYC), summing to 5.1 min.", "r²SCAN+rVV10 single point, 2 runs (22 atoms): 13 s (50 k-points) and 14 s (48 k-points) on 4 vCPUs (AMD EPYC).", "r²SCAN+rVV10 single point with band energies, 3 runs (cell with vacuum): from 1.7 min (110 atoms, 8 k-points, bands at 18 k-points) to 2.0 min (110 atoms, 10 k-points, bands at 22 k-points) on 16 vCPUs (AMD EPYC), summing to 5.3 min.", "r²SCAN+rVV10 single point with band energies, 2 runs (22 atoms, bands at 1 k-point): 9 s (18 k-points) and 11 s (24 k-points) on 4 vCPUs (AMD EPYC).", "HSE06 single point with band energies (22 atoms, 18 k-points, bands at 5 k-points): 25 s on 16 vCPUs (AMD EPYC).", "HSE06 single point, 3 runs (66 atoms, cell with vacuum): from 54 s (3 k-points) to 2.4 min (6 k-points) on 16 vCPUs (AMD EPYC), summing to 4.5 min.", "Together these used 14 vCPU-hours.", "These runs were for 4 cuts of its faces together."]}}